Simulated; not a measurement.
{"formula": "Ni4Nb2O9", "space_group": "Pbcn", "property": "effective masses", "method": {"name": "r²SCAN+U without spin–orbit coupling or phonons, as the bare bands' conductivity masses, averaged over each edge's carriers at 300 K", "program": "The DFT code and BoltzTraP2 26.3.1"}, "notes": ["A carrier's mass is the harmonic mean over directions.", "The distance to the next band is the least at one k-point, among the states within 0.1 eV of the edge.", "A density-of-states mass is that of one band with both spins which would hold as many carriers.", "The moments are held in their order, which a real crystal may have lost at 300 K. Another order, even of nearly the same energy, can halve or double a heavy mass.", "These masses can depend strongly on the U, and with the same U two codes differed by a quarter in one of our tests. Real carriers in such a crystal may hop as small polarons, which are left out.", "Coordinates of k are in the reciprocal axes of the conventional cell.", "The remaining notes are on the crystal's structure and ground state.", "In our tests on oxides of divalent Mn or Ni, the gap in r²SCAN with a U was mostly too narrow, by up to 1.8 eV.", "r²SCAN+U can choose the wrong magnetic order, or give one to a crystal that really has none."], "caution": "Some of these results are doubtful; see the notes after them.", "structure": {"cell": {"a": 8.734, "b": 5.078, "c": 14.343}, "sites": [["Ni", "8d", 0.1638, -0.004, 0.187], ["Ni", "8d", 0.1649, 0.0067, 0.502], ["Nb", "8d", 0.0303, 0.5041, 0.8551], ["O", "4c", 0, 0.785, 0.25], ["O", "8d", 0.0048, 0.1652, 0.0856], ["O", "8d", 0.1491, 0.348, 0.2512], ["O", "8d", 0.1654, 0.3338, 0.5967], ["O", "8d", 0.1698, 0.3288, 0.9274]], "relaxed_in": "r²SCAN+U (U = 2.4 eV on Ni)", "starting_structure": "a measured one from the Crystallography Open Database"}, "values": {"electron_mass_mₑ": 4.9, "electron_masses_by_direction_mₑ": {"along a": 4.1, "along c": 4.2, "along b": 7.6}, "electron_density_of_states_mass_mₑ": 4.5, "effective_density_of_conduction_states_at_300_K_per_cm3": 2.4e+20, "conduction_bottom_at": "Γ", "distance_to_the_next_conduction_band_of_its_spin_eV": 0.0, "distance_to_the_conduction_bottom_of_the_other_spin_eV": 0.26, "hole_mass_mₑ": 5.4, "hole_masses_by_direction_mₑ": {"along b": 2.3, "along c": 11, "along a": 25}, "hole_density_of_states_mass_mₑ": 5.5, "effective_density_of_valence_states_at_300_K_per_cm3": 3.3e+20, "valence_top_at": "zone-boundary point k = (0.5, 0.5, 0)", "distance_to_the_next_valence_band_of_its_spin_eV": 0.0, "distance_to_the_valence_top_of_the_other_spin_eV": 0.31}, "ground_state": {"method": "r²SCAN+U", "program": "dft", "energy_above_hull_meV_per_atom": 12, "magnetic_order": "ferrimagnetic"}, "notes_on_the_results": {"notes": ["Two bands of one spin meet at the valence top.", "The remaining notes are on the crystal's structure and ground state.", "Its opposed Ni moments are equal, as in an antiferromagnet, and it counts as ferrimagnetic only because no symmetry relates their sites."], "on_the_method": {"known_error": "We have no test on magnets or on bands as narrow as its electrons' and holes', whose masses depend strongly on the functional and the U, and whose real carriers often hop as small polarons."}}, "run_times": {"this_property": ["r²SCAN+U single point with band energies, 10 runs (60 atoms, 60 k-points, spin-polarised): from 76 s (bands at 26 k-points) to 4.6 min (bands at 108 k-points) on 16 vCPUs, summing to 31 min.", "BoltzTraP2, band interpolation and Boltzmann transport (60 atoms, 28 bands, 277 irreducible k-points): 7 s on 4 vCPUs (AMD EPYC).", "Together these used 8.2 vCPU-hours."]}}